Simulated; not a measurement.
{"formula": "BaGa4Se7", "space_group": "Pc", "property": "spin–orbit splittings at the band edges", "method": {"name": "r²SCAN with spin–orbit coupling", "program": "dft", "known_error": "In our tests on 11 semiconductors with no atom heavier than tellurium, r²SCAN's split-off energies were typically 5% under the measured ones (in Carrier and Wei, arXiv:cond-mat/0403409), while its gaps are usually too narrow, and its spin splittings have had only one test against measurement (Sakano et al., arXiv:1205.3005)."}, "notes": ["The bands, and so the gap, were made self-consistent with spin–orbit coupling, with no atom moved.", "Coordinates of k are in the reciprocal axes of the conventional cell.", "The remaining notes are on the crystal's structure and ground state.", "The gap in r²SCAN+rVV10 is typically 20 to 30% too narrow, by our tests."], "caution": "Some of these results are doubtful; see the notes after them.", "values": {"r²SCAN_gap_without_the_coupling_eV": 2.14, "r²SCAN_gap_with_the_coupling_eV": 2.06, "valence_top_at": "near k = (0, 0.02, 0)", "conduction_bottom_at": "Γ", "valence_spin_splitting_meV": 6, "valence_spin_splitting_coefficient_α_eV_Å": 0.16, "conduction_spin_splitting_meV": 0, "conduction_spin_splitting_coefficient_α_eV_Å": 0.1}, "measured": ["The measured band gap is 2.91 eV, at 80 K, on a single crystal, taken here to be of the form with space group Pc (quoted by Kostyukova et al., Photonics, 2024).", "A measured gap includes the effects of vibrations and of spin–orbit coupling, which usually narrow it, and an optical one is lower again by the exciton's binding. Where the gap is indirect, a value that isn't said to be direct or indirect may be the lowest direct gap.", "Measured: band gap 2.73 eV.", "Measured: band gap 2.64 eV."], "structure": {"cell": {"a": 7.648, "b": 6.523, "c": 14.711, "beta": 121.09}, "sites": [["Ba", "2a", 0, 0.1457, 0], ["Ga", "2a", 0.0737, 0.3431, 0.3194], ["Ga", "2a", 0.3287, 0.1359, 0.8219], ["Ga", "2a", 0.558, 0.3351, 0.3059], ["Ga", "2a", 0.5669, 0.4896, 0.0471], ["Se", "2a", 0.2387, 0.3928, 0.5048], ["Se", "2a", 0.2366, 0.481, 0.7373], ["Se", "2a", 0.4673, 0.0097, 0.2231], ["Se", "2a", 0.5622, 0.1339, 0.0082], ["Se", "2a", 0.7492, 0.4696, 0.7429], ["Se", "2a", 0.7826, 0.3514, 0.4929], ["Se", "2a", 0.9968, 0.0041, 0.7672]], "relaxed_in": "r²SCAN+rVV10", "starting_structure": "a measured one from the Crystallography Open Database"}, "ground_state": {"method": "r²SCAN+rVV10", "program": "dft", "energy_above_hull_meV_per_atom": 2, "magnetic_order": "none"}, "notes_on_the_results": {"notes": ["Without the coupling, the valence edge at Γ has three levels within 162 meV. With it, the second pair of levels there lies 126 meV lower than the first, and the third 207 meV lower. The closest fit to one threefold level has a split-off energy of 100 meV. That doesn't count as a value, since without the coupling another level lies only 61 meV beyond them, and may be among those pairs.", "Without the coupling, the conduction edge isn't a threefold level that lies clear of the other bands, so it gets no split-off energy.", "Spins at the valence edge: the band's two branches lie 6.0 meV apart. The edge lies 0.020 Å⁻¹ from Γ, where time reversal makes them meet, and 1.5 meV higher than the band there. Near Γ they part by 2αk, with a linear coefficient α of 0.16 eV Å along [0 1 0] and next to nothing across it. The spins keep mostly to one axis, along [3 0 2]. Their component along it makes up 93% of their squared length, with each direction of k weighted by its splitting squared. Rashba's pattern makes up 24% of the spins' squared length, with the same weights.", "Spins at the conduction edge: the band's two branches lie within 1 meV of each other. Near Γ they part by 2αk, with a linear coefficient α of 0.10 eV Å roughly along [1 0 0], 0.07 along [0 1 0], and next to nothing at right angles to both. The spins circle round the point at right angles to k, in Rashba's pattern. Their component along any one axis makes up at most 72% of their squared length, with each direction of k weighted by its splitting squared. Rashba's pattern makes up 94% of the spins' squared length, with the same weights."]}, "run_times": {"this_property": ["r²SCAN single point (24 atoms, 18 k-points): 35 s on 4 vCPUs (Intel Xeon).", "r²SCAN single point (24 atoms, 64 k-points): 21 s on 16 vCPUs (AMD EPYC).", "r²SCAN single point with band energies, 2 runs (24 atoms, 18 k-points): 18 s (bands at 13 k-points) and 41 s (bands at 55 k-points) on 16 vCPUs (AMD EPYC).", "r²SCAN+SOC single point with band energies (24 atoms, 18 k-points, with a search for the band edges over many further k-points): 14 min on 16 vCPUs (Intel Xeon).", "Together these used 4.1 vCPU-hours."]}}